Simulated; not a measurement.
{"formula": "TlNb2PS10", "space_group": "Pc", "property": "electric field gradients and quadrupole couplings", "method": {"name": "r²SCAN+rVV10", "program": "dft", "known_error": "In our tests on 74 crystals, 83 quadrupole couplings of various elements lay typically 10% from the measured ones, and within 25% four times in five, though small ones can be far off."}, "notes": ["The gradients are for atoms at rest. Vzz is the tensor's principal value of largest size. A coupling is the size of eQVzz/h, for the isotope's tabulated quadrupole moment Q (Stone, IAEA, INDC(NDS)-0833, 2021). A site's number counts its element's sites in the structure's order.", "Spin–orbit coupling is left out, which can move the gradients at and beside Tl. In our tests it moved some heavy elements' by next to nothing, and Bi's in Bi₂Se₃ by over half.", "We haven't compared a gradient at Tl with measurement, so the known error doesn't cover it.", "The remaining notes are on the crystal's structure and ground state.", "The gap in r²SCAN+rVV10 is typically 20 to 30% too narrow, by our tests."], "caution": "Some of these results are doubtful; see the notes after them.", "structure": {"cell": {"a": 6.944, "b": 7.347, "c": 13.055, "beta": 106.53}, "sites": [["Tl", "2a", 0, 0.0095, 0], ["Nb", "2a", 0.4167, 0.4352, 0.2424], ["Nb", "2a", 0.4248, 0.4442, 0.9528], ["P", "2a", 0.5773, 0.094, 0.122], ["S", "2a", 0.1552, 0.3632, 0.3316], ["S", "2a", 0.1549, 0.3722, 0.7881], ["S", "2a", 0.1594, 0.45, 0.0582], ["S", "2a", 0.3532, 0.3329, 0.5889], ["S", "2a", 0.373, 0.0908, 0.2097], ["S", "2a", 0.4356, 0.0876, 0.9605], ["S", "2a", 0.6792, 0.3493, 0.4142], ["S", "2a", 0.685, 0.3602, 0.1388], ["S", "2a", 0.6968, 0.3896, 0.8635], ["S", "2a", 0.7867, 0.0939, 0.672]], "relaxed_in": "r²SCAN+rVV10", "starting_structure": "a calculated one from the Materials Project"}, "values": {"sites": {"Tl": {"Vzz_1e21_V_per_m2": 15.4, "asymmetry": 0.92}, "Nb1": {"Vzz_1e21_V_per_m2": -5.06, "asymmetry": 0.88, "Vzz_axis": "at 75° to its shortest bond (to S)", "isotope": "93Nb", "quadrupole_coupling_size_MHz": 39.2, "highest_NQR_line_MHz": 6.1}, "Nb2": {"Vzz_1e21_V_per_m2": 4.55, "asymmetry": 0.91, "Vzz_axis": "at 76° to its shortest bond (to S)", "isotope": "93Nb", "quadrupole_coupling_size_MHz": 35.2, "highest_NQR_line_MHz": 5.46}, "P": {"Vzz_1e21_V_per_m2": -2.67, "asymmetry": 0.64}, "S1": {"Vzz_1e21_V_per_m2": 19.6, "asymmetry": 0.13, "isotope": "33S", "quadrupole_coupling_size_MHz": 32.9, "highest_NQR_line_MHz": 16.5}, "S2": {"Vzz_1e21_V_per_m2": 19.8, "asymmetry": 0.12, "isotope": "33S", "quadrupole_coupling_size_MHz": 33.2, "highest_NQR_line_MHz": 16.6}, "S3": {"Vzz_1e21_V_per_m2": 21.3, "asymmetry": 0.27, "isotope": "33S", "quadrupole_coupling_size_MHz": 35.7, "highest_NQR_line_MHz": 18.1}, "S4": {"Vzz_1e21_V_per_m2": 20.1, "asymmetry": 0.3, "isotope": "33S", "quadrupole_coupling_size_MHz": 33.8, "highest_NQR_line_MHz": 17.1}, "S5": {"Vzz_1e21_V_per_m2": 15.8, "asymmetry": 0.77, "isotope": "33S", "quadrupole_coupling_size_MHz": 26.4, "highest_NQR_line_MHz": 14.5}, "S6": {"Vzz_1e21_V_per_m2": 15.1, "asymmetry": 0.68, "isotope": "33S", "quadrupole_coupling_size_MHz": 25.3, "highest_NQR_line_MHz": 13.6}, "S7": {"Vzz_1e21_V_per_m2": 20.0, "asymmetry": 0.16, "isotope": "33S", "quadrupole_coupling_size_MHz": 33.6, "highest_NQR_line_MHz": 16.9}, "S8": {"Vzz_1e21_V_per_m2": 13.4, "asymmetry": 0.13, "isotope": "33S", "quadrupole_coupling_size_MHz": 22.4, "highest_NQR_line_MHz": 11.2}, "S9": {"Vzz_1e21_V_per_m2": 20.6, "asymmetry": 0.13, "isotope": "33S", "quadrupole_coupling_size_MHz": 34.5, "highest_NQR_line_MHz": 17.3}, "S10": {"Vzz_1e21_V_per_m2": 16.3, "asymmetry": 0.15, "isotope": "33S", "quadrupole_coupling_size_MHz": 27.4, "highest_NQR_line_MHz": 13.7}}}, "ground_state": {"method": "r²SCAN+rVV10", "program": "dft", "energy_above_hull_meV_per_atom": 0, "magnetic_order": "none"}, "notes_on_the_results": {"notes": ["By Löwdin's projections, Nb1's d orbitals hold 4.05 electrons, and dxy + dx²−y² − (dxz + dyz)/2 − dz² is −0.26, with z along the axis of Vzz; Nb2's d orbitals hold 4.05 electrons, and dxy + dx²−y² − (dxz + dyz)/2 − dz² is +0.29, with z along the axis of Vzz. These counts move charge from anions to cations, so they compare only between sites with like neighbours, and to about 0.03 electron. A positive imbalance makes Vzz more positive, but uneven p orbitals, which aren't counted, often outweigh it.", "Where the asymmetry is near 1, Vzz's sign and axis say little.", "The remaining notes are on the crystal's structure and ground state.", "The crystal's strongest bonds, judged by their lengths, formed layers before its relaxation, and now form a three-dimensional network."]}, "run_times": {"this_property": ["r²SCAN+rVV10 single point with electric field gradients (28 atoms, 75 k-points): 28 s on 16 vCPUs (AMD EPYC).", "r²SCAN+rVV10 single point (28 atoms, 75 k-points): 58 s on 16 vCPUs (AMD EPYC).", "Together these used 23 vCPU-minutes."]}}